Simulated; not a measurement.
{"material": "amorphous SiO₂/largely crystalline HfO₂ with an oxide layer of 50% Ce and 50% Sc", "family": "dipole layers between amorphous silica and largely crystalline hafnia", "design": {"dopant": "Sc", "codopant": "Ce", "share": 50}, "added_cations_1e14_per_cm2": {"Ce": 3.63, "Sc": 3.63}, "method": "Learned potentials made this structure. NEP89 quenched the two films, and PET-MAD relaxed them, and then, with every mass set to 25 u, melted the middle of the stack at 5000 K, held it at 3200 K for 4.5 ps, cooled it to 1400 K in 9 ps and then to 100 K, and relaxed it. r²SCAN at 500 eV (PAW, Γ point, dipole correction) then relaxed it for up to 12 steps, towards 0.12 eV/Å. Atoms tagged 0 stayed where the potentials put them, and those tagged 2 moved as one body. The undoped stacks' and crystalline oxides' values were calculated beforehand in the DFT code, with the same PAW files. A threshold shift is the vacuum step of a blank, which is the same stack with a layer of HfO₂, less this stack's.", "check_against_measurements": "This method missed its check: for six elements, differences between mean shifts were 0.32 V off, where 0.25 was allowed and predicting no change gives 0.44. That supports a large change's direction, and not its size. The other quantities are unchecked. No measured shift was compared for Ce. Measured with Sc alone, in other stacks: −0.05 V for a whole film of its oxide, with fixed charge taken out (Adachi et al., ECS Transactions 11(4), 157, 2007).", "limits": "There is no silicon channel, gate metal or fixed charge, and the layer was put at the interface by hand. The potentials have no explicit long-range electrostatics. PET-MAD's energies favour large dipoles more than r²SCAN's do, so it probably exaggerates differences between layers. The slab's free faces can set its gap. The melt's height is fixed by an assumed volume for each oxide, which the added thickness mostly repeats.", "note": "This is one small glass. Its step scatters from glass to glass by 0.6 to 1.2 V, depending on the layer, so only the mean of many is a prediction. A state's shares are as the DFT code divides it among the atoms, and another division would give other shares.", "zero_of_the_shifts": "The blank only adds HfO₂ to HfO₂, which should shift nothing, yet its vacuum step lies 0.26 ± 0.05 V from that of the stack with no layer, for an unknown cause. So the zero of these shifts is unsure by about that much, and those from the blank were mostly more negative than the measured ones.", "threshold_shift_of_all_cells_V": {"mean": -0.417, "standard_error": 0.062, "cells": 126, "mean_from_the_stack_with_no_layer": -0.152}, "r2SCAN": {"vacuum_step_hafnia_less_silica_eV": -0.991, "slab_gap_eV": 1.149, "highest_filled_state_shares": {"Si": 0.0, "O": 0.95, "Hf": 0.05, "Sc": 0.0, "Ce": 0.0}, "lowest_empty_state_shares": {"Si": 0.0, "O": 0.04, "Hf": 0.0, "Sc": 0.0, "Ce": 0.96}, "threshold_shift_V": -1.411, "largest_force_left_eV_per_angstrom": 0.117, "dopants": {"Ce": {"effective_coordination_number": 4.74, "oxygen_bond_angstrom": 2.227, "share_of_its_oxygens_on_Si": 0.55, "share_of_its_oxygens_on_Hf": 0.35}, "Sc": {"effective_coordination_number": 5.12, "oxygen_bond_angstrom": 2.088, "share_of_its_oxygens_on_Si": 0.43, "share_of_its_oxygens_on_Hf": 0.57}}, "Si_O_Si_bridges": 40, "oxygens_on_one_Si": 16, "O_O_bonds": 0}, "structure_from_the_learned_potentials": {"cell_angstrom": [10.5, 10.5, 29.0], "elements": "Si O O O O O Si Si Si O O Si O O O O Si O Si O O Si Si O O O Si O O Si O O Si Si O Si O Si O O Si Si Si O O O O O Si O O O O O O O O O Si O O O Si O Si O Si O O O Si O Hf Hf Hf O O O O O O O O O O O O Hf Hf Hf O O Hf Hf Hf O Hf Hf O Hf Hf O O O O O Hf O O O Hf Hf O Hf O O O Hf O Hf O O O O O O O O Hf O O O O O O Hf Hf Hf O Hf O O O O O O Sc O O O Ce Sc O O O O O O Ce Ce O Sc O Ce Sc O", "tags": "1110001011101001010110000001010001111000110010010101001010110110100101012222112221122111111211222121212111221111211122122111122222122121222111221111111111111111111111", "positions_angstrom": [[9.735, 6.307, 11.906], [9.01, 4.893, 9.734], [4.582, 10.098, 9.954], [1.648, 9.165, 5.585], [3.771, 7.743, 5.207], [7.476, 1.032, 5.848], [1.627, 2.43, 13.193], [8.667, 5.42, 8.261], [8.312, 4.072, 10.954], [1.681, 1.032, 12.342], [6.74, 3.835, 10.557], [5.131, 8.196, 5.994], [3.043, 2.693, 13.988], [7.151, 5.95, 8.141], [3.136, 3.356, 7.15], [6.275, 6.941, 11.514], [9.757, 3.975, 6.239], [8.696, 5.053, 12.188], [4.71, 3.02, 7.122], [4.681, 2.458, 11.394], [1.834, 4.236, 9.416], [0.182, 9.459, 6.201], [2.316, 7.725, 5.903], [6.136, 0.165, 7.87], [9.752, 8.157, 5.864], [8.655, 4.036, 7.427], [6.038, 0.501, 6.31], [2.122, 9.522, 10.76], [9.465, 2.635, 5.434], [1.814, 4.742, 10.998], [4.958, 1.707, 6.184], [1.26, 6.576, 5.484], [10.224, 6.617, 6.049], [3.647, 9.018, 10.734], [3.293, 5.288, 11.356], [5.72, 2.622, 10.173], [10.322, 9.634, 12.279], [5.891, 5.716, 7.152], [1.317, 1.88, 8.452], [0.708, 3.971, 6.956], [6.088, 10.304, 9.419], [9.588, 1.734, 14.973], [0.189, 0.71, 8.611], [9.818, 6.382, 7.62], [6.655, 5.947, 15.434], [0.458, 9.828, 7.777], [9.933, 0.17, 5.485], [6.636, 1.212, 10.098], [9.016, 1.282, 6.201], [1.405, 3.566, 12.06], [6.062, 6.858, 5.978], [0.013, 0.453, 10.196], [9.345, 1.273, 7.822], [4.539, 5.926, 8.044], [3.636, 7.65, 9.866], [2.402, 7.455, 7.513], [8.892, 7.344, 10.919], [9.585, 5.311, 5.31], [0.966, 10.376, 11.463], [0.639, 5.865, 11.197], [4.741, 8.423, 7.565], [7.599, 9.028, 12.453], [6.514, 7.555, 15.565], [5.104, 2.772, 8.667], [7.429, 7.997, 11.174], [5.697, 9.625, 5.488], [1.774, 3.389, 8.021], [6.509, 0.932, 12.798], [5.662, 4.224, 6.552], [8.919, 2.617, 11.29], [3.788, 7.325, 8.32], [7.084, 9.117, 9.953], [4.408, 4.62, 23.353], [7.908, 9.873, 23.371], [6.157, 1.956, 22.256], [7.908, 0.841, 21.979], [2.529, 7.279, 20.024], [7.799, 8.41, 15.131], [6.159, 8.578, 23.74], [4.409, 3.367, 21.768], [7.911, 8.622, 21.786], [8.108, 7.561, 18.037], [4.55, 5.506, 18.326], [6.155, 5.768, 23.786], [6.154, 0.522, 23.792], [2.992, 6.22, 13.952], [6.11, 2.3, 19.991], [4.477, 3.958, 19.757], [2.69, 6.18, 18.184], [7.908, 3.699, 19.607], [6.384, 7.618, 20.076], [4.408, 0.84, 21.971], [9.437, 6.11, 17.906], [0.884, 3.371, 19.733], [4.407, 9.874, 23.368], [0.907, 0.841, 21.972], [0.907, 4.622, 23.359], [7.047, 3.994, 15.77], [4.41, 8.62, 21.785], [6.044, 1.443, 18.15], [7.906, 4.62, 23.357], [2.357, 4.764, 16.692], [2.658, 0.524, 23.789], [5.742, 2.608, 16.409], [7.463, 10.484, 18.639], [2.776, 1.303, 16.468], [2.659, 7.21, 22.266], [9.654, 3.328, 23.732], [9.529, 2.21, 20.136], [5.762, 7.968, 16.965], [4.962, 2.133, 13.367], [0.915, 8.427, 19.621], [9.661, 8.58, 23.742], [8.02, 8.76, 19.649], [9.79, 4.634, 19.294], [5.286, 7.981, 14.511], [7.908, 6.096, 21.973], [9.657, 1.959, 22.26], [7.927, 2.423, 18.025], [9.659, 7.211, 22.267], [2.659, 5.769, 23.786], [2.002, 9.717, 18.556], [0.827, 1.989, 18.304], [9.619, 7.406, 20.151], [2.576, 2.09, 20.205], [2.659, 3.329, 23.724], [0.903, 3.368, 21.774], [9.659, 0.524, 23.793], [2.658, 1.957, 22.255], [7.907, 3.368, 21.771], [7.62, 4.928, 17.752], [9.657, 5.769, 23.786], [0.909, 6.093, 21.972], [9.056, 0.557, 13.968], [0.908, 8.619, 21.785], [9.427, 1.018, 18.336], [0.908, 9.875, 23.367], [6.158, 7.211, 22.265], [6.156, 3.326, 23.726], [2.7, 1.023, 18.436], [9.743, 0.976, 16.385], [6.301, 4.85, 19.979], [4.409, 6.093, 21.968], [2.658, 8.581, 23.739], [2.977, 7.586, 16.657], [4.162, 2.679, 18.255], [9.47, 8.843, 14.091], [0.752, 7.031, 18.05], [4.658, 0.284, 14.476], [8.53, 2.961, 15.061], [4.594, 6.189, 12.812], [5.713, 9.546, 13.329], [0.455, 2.365, 14.306], [0.577, 8.494, 15.21], [4.606, 0.038, 18.003], [9.898, 5.676, 16.075], [4.25, 8.72, 12.185], [9.863, 9.849, 19.357], [1.135, 6.556, 15.213], [3.931, 9.353, 16.254], [5.741, 3.783, 14.07], [3.469, 3.102, 16.22], [10.041, 6.984, 13.335], [8.416, 0.655, 11.85], [6.288, 6.487, 18.468], [2.456, 4.617, 19.575]]}, "structure_after_r2SCAN": {"cell_angstrom": [10.5, 10.5, 29.0], "elements": "Si O O O O O Si Si Si O O Si O O O O Si O Si O O Si Si O O O Si O O Si O O Si Si O Si O Si O O Si Si Si O O O O O Si O O O O O O O O O Si O O O Si O Si O Si O O O Si O Hf Hf Hf O O O O O O O O O O O O Hf Hf Hf O O Hf Hf Hf O Hf Hf O Hf Hf O O O O O Hf O O O Hf Hf O Hf O O O Hf O Hf O O O O O O O O Hf O O O O O O Hf Hf Hf O Hf O O O O O O Sc O O O Ce Sc O O O O O O Ce Ce O Sc O Ce Sc O", "tags": "1110001011101001010110000001010001111000110010010101001010110110100101012222112221122111111211222121212111221111211122122111122222122121222111221111111111111111111111", "positions_angstrom": [[9.616, 6.384, 11.8], [9.016, 4.888, 9.725], [4.39, 10.208, 9.786], [1.648, 9.165, 5.585], [3.771, 7.743, 5.207], [7.476, 1.032, 5.848], [1.53, 2.532, 13.078], [8.667, 5.42, 8.261], [8.279, 4.092, 10.932], [1.566, 1.074, 12.347], [6.723, 3.829, 10.525], [5.131, 8.196, 5.994], [2.957, 2.84, 13.845], [7.151, 5.95, 8.141], [3.136, 3.356, 7.15], [6.204, 6.94, 11.538], [9.757, 3.975, 6.239], [8.632, 5.102, 12.146], [4.71, 3.02, 7.122], [4.637, 2.533, 11.442], [1.785, 4.303, 9.362], [0.182, 9.459, 6.201], [2.316, 7.725, 5.903], [6.136, 0.165, 7.87], [9.752, 8.157, 5.864], [8.655, 4.036, 7.427], [6.038, 0.501, 6.31], [2.052, 9.515, 10.816], [9.465, 2.635, 5.434], [1.729, 4.833, 10.923], [4.958, 1.707, 6.184], [1.26, 6.576, 5.484], [10.224, 6.617, 6.049], [3.606, 9.101, 10.692], [3.198, 5.369, 11.303], [5.652, 2.647, 10.2], [10.216, 9.659, 12.234], [5.891, 5.716, 7.152], [1.317, 1.88, 8.452], [0.708, 3.971, 6.956], [5.943, 10.323, 9.394], [9.432, 1.946, 14.762], [0.189, 0.71, 8.611], [9.818, 6.382, 7.62], [6.41, 6.185, 15.334], [0.458, 9.828, 7.777], [9.933, 0.17, 5.485], [6.517, 1.194, 10.137], [9.016, 1.282, 6.201], [1.291, 3.616, 11.916], [6.062, 6.858, 5.978], [-0.028, 0.475, 10.186], [9.345, 1.273, 7.822], [4.539, 5.926, 8.044], [3.627, 7.703, 9.86], [2.402, 7.455, 7.513], [8.758, 7.376, 10.784], [9.585, 5.311, 5.31], [0.892, 10.396, 11.467], [0.56, 5.967, 11.156], [4.741, 8.423, 7.565], [7.537, 9.112, 12.312], [6.125, 7.766, 15.45], [5.104, 2.772, 8.667], [7.293, 8.014, 11.101], [5.697, 9.625, 5.488], [1.774, 3.389, 8.021], [6.461, 1.055, 12.853], [5.662, 4.224, 6.552], [8.918, 2.649, 11.262], [3.788, 7.325, 8.32], [6.876, 9.083, 9.884], [4.036, 4.856, 23.042], [7.536, 10.109, 23.06], [5.785, 2.192, 21.946], [7.536, 1.077, 21.668], [2.175, 7.535, 19.735], [7.256, 8.781, 14.867], [5.787, 8.814, 23.43], [4.036, 3.603, 21.458], [7.539, 8.858, 21.475], [7.726, 7.798, 17.718], [4.184, 5.672, 18.019], [5.783, 6.003, 23.475], [5.782, 0.758, 23.482], [2.751, 6.184, 13.863], [5.752, 2.502, 19.632], [4.109, 4.126, 19.453], [2.338, 6.399, 17.989], [7.519, 3.902, 19.309], [6.021, 7.845, 19.785], [4.036, 1.076, 21.66], [9.086, 6.356, 17.703], [0.518, 3.61, 19.436], [4.035, 10.11, 23.057], [0.535, 1.077, 21.661], [0.535, 4.858, 23.048], [6.869, 4.195, 15.568], [4.038, 8.856, 21.474], [5.686, 1.649, 17.772], [7.534, 4.856, 23.046], [1.898, 4.947, 16.499], [2.285, 0.76, 23.478], [5.421, 2.753, 15.901], [7.102, 10.728, 18.329], [2.375, 1.522, 16.198], [2.287, 7.446, 21.955], [9.282, 3.564, 23.421], [9.128, 2.433, 19.818], [5.35, 8.202, 16.82], [4.965, 2.274, 13.453], [0.54, 8.671, 19.314], [9.288, 8.816, 23.431], [7.639, 8.99, 19.335], [9.428, 4.851, 19.052], [4.873, 8.062, 14.397], [7.536, 6.332, 21.662], [9.285, 2.195, 21.95], [7.54, 2.677, 17.622], [9.287, 7.447, 21.956], [2.287, 6.005, 23.475], [1.664, 9.909, 18.209], [0.47, 2.189, 18.061], [9.24, 7.631, 19.818], [2.274, 2.341, 19.883], [2.287, 3.564, 23.413], [0.531, 3.604, 21.464], [9.286, 0.759, 23.482], [2.286, 2.193, 21.944], [7.535, 3.604, 21.46], [7.281, 5.147, 17.561], [9.285, 6.004, 23.476], [0.537, 6.329, 21.662], [8.99, 0.737, 13.755], [0.536, 8.855, 21.474], [9.05, 1.243, 18.064], [0.535, 10.111, 23.056], [5.786, 7.447, 21.954], [5.784, 3.562, 23.415], [2.336, 1.23, 18.148], [9.492, 1.154, 16.158], [5.909, 5.049, 19.722], [4.037, 6.329, 21.657], [2.286, 8.817, 23.428], [2.644, 7.693, 16.396], [3.856, 2.885, 17.884], [9.256, 8.978, 13.975], [0.412, 7.248, 17.788], [4.525, 0.37, 14.47], [8.338, 3.144, 14.821], [4.481, 6.189, 12.817], [5.753, 9.642, 13.403], [0.343, 2.58, 14.192], [0.291, 8.633, 15.098], [4.238, 0.249, 17.702], [9.522, 5.854, 15.888], [4.343, 8.929, 12.085], [9.497, 10.079, 19.07], [0.866, 6.627, 15.036], [3.519, 9.521, 16.007], [5.692, 4.114, 13.783], [3.043, 3.336, 15.971], [9.824, 7.117, 13.222], [8.321, 0.698, 11.7], [5.911, 6.661, 18.228], [2.102, 4.838, 19.33]]}, "run_times": ["melt and quench of 2 cells with the learned potential PET-MAD, 64 runs (166 atoms): 2,159 to 4,455 s each on 4 vCPUs (AMD EPYC, Intel Xeon).", "r²SCAN relaxation, 127 runs (166 atoms): 387 to 5,953 s each on 16 vCPUs (AMD EPYC, Intel Xeon).", "HSE06 single point, 4 runs (166 atoms): 468 to 1,099 s each on 16 vCPUs (AMD EPYC, Intel Xeon)."]}